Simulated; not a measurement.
{"material": "Pmmn Cu₃Al(100) on P6₃/mcm Ta₅N₆(0001)", "family": "joints between two conductors", "design": {"substrate": "Ta5N6", "film": "Cu3Al", "fit": 1}, "method": "One abrupt interface between two stoichiometric slabs in vacuum, at 0 K, with the film strained to the substrate. Indices are on the axes of each space group's standard setting. Each crystal was relaxed beforehand in r²SCAN+rVV10 in VASP. The learned potential PET-MAD ranked its faces and endings, and with D3 chose the arrangement, and but for magnetic metals and some other magnets set the film's thinning and inner displacements and each slab's far face, which DFT holds as they are. r²SCAN+rVV10 in our DFT code (PAW, 480 eV, dipole correction) relaxed up to 6 Å on each side of the interface, and the same atoms of each slab alone, for up to three pairs of endings. The values are those of the pair with the highest work of separation less the cost of its two cuts, which is the potential's less what the bare slabs gain in DFT.", "check_against_measurements": {"summary": "The works were compared with published values for 30 pairs. The 6 pairs of solid elements, whose values rest on estimated surface energies, were 0.27 J/m² off (root mean square), but the 24 of a metal on a carbide, nitride or boride, mostly measured as liquid drops and then raised by 28% (the median by which the solid metals' calculated surface energies exceed their liquids' measured surface tensions), were 1.3 J/m² too high on average, and their differences hardly beat predicting none (1.15 against 1.26 J/m²). The work functions of 41 faces, nearly all of elements, were 0.31 eV off, and 0.11 eV too low on average. Works between other compounds, and the distance, are unchecked. About a fifth of the library was added after this comparison: most of its magnets, ordered alloys and semimetals, every crystal of over 24 atoms, and those with Pr, Nd or a noble gas.", "properties": {"work of separation": {"bar": "missed, with an error in a change of 1.18 J/m², against a bar of 0.45 and 1.44 for predicting no change", "least_change_taken_as_resolved": "1.45 J/m²"}, "contact potential": {"bar": "missed, with an error in a change of 0.41 eV, against a bar of 0.30 and 0.82 for predicting no change", "least_change_taken_as_resolved": "0.45 eV"}}}, "warnings": ["Nothing tests how far the two crystals would react in time, or whether this interface could be grown. Other faces, endings or oxygen contents can give very different values."], "substrate": {"formula": "Ta5N6", "space_group": "P6_3/mcm", "lattice_lengths_A": [5.175, 5.175, 10.404], "face": "(0001)", "cells_in_the_ending": 1, "outer_planes_before_relaxing": "Ta, N₃ at 1.3 Å, Ta₃ at 2.6 Å (the cut goes through a plane of Ta₂, and leaves it partly filled, with Ta)", "on_the_relaxed_bare_face": "each element's outermost atom lies at a depth of 0.0 Å for Ta and 0.9 Å for N", "bare_work_function_eV": 3.96}, "film": {"formula": "Cu3Al", "space_group": "Pmmn", "lattice_lengths_A": [4.175, 5.096, 4.498], "face": "(100)", "cells_in_the_ending": 1, "outer_planes_before_relaxing": "Cu₃Al, Cu₃Al at 2.1 Å", "on_the_relaxed_bare_face": "each element's outermost atom lies at a depth of 0.0 Å for Al and 0.1 Å for Cu", "note": "The lattice lengths are the unstrained crystal's, and the bare levels the strained film's.", "bare_work_function_eV": 4.92}, "fit": "2 cells of Cu₃Al(100) on 2 of Ta₅N₆(0001), with [010] along [11-20], in 46.4 Å² and 114 atoms; the film is strained by +1.6% and −0.4% in the plane and −0.1% along its normal", "values": {"work_of_separation_J_per_m2": 2.65, "shortest_distance_across_A": 2.48, "contact_potential_eV": 0.96}, "standard_errors": {}, "definitions": {"work_of_separation_J_per_m2": "The energy to part the interface into two relaxed slabs, with the film still strained.", "shortest_distance_across_A": "The shortest distance between an atom of the substrate and one of the film.", "contact_potential_eV": "The film's work function less the substrate's, on the bare faces that join."}, "search": ["the learned potential PET-MAD, with D3's dispersion, relaxed 32 placings, and has a work of separation of 2.77 J/m² for this one", "Ta₅N₆ ends, before relaxing and in one cell of its face, in Ta, N₃ at 1.3 Å, Ta₃ at 2.6 Å (the cut goes through a plane of Ta₂, and leaves it partly filled, with Ta)", "Cu₃Al ends, before relaxing and in one cell of its face, in Cu₃Al, Cu₃Al at 2.1 Å"], "other_endings": [], "bonding": "shortest distance across 2.48 Å (Cu–Ta, the film's atom first); contacts within 1.17 times their covalent radii and 0.7 Å of both atoms' shortest: Cu–Ta 4.3 per nm² at 2.48 Å", "structure": {"cell_A": [[5.175, 0.0, 0.0], [0.0, 8.963, 0.0], [0.0, 0.0, 40.96]], "symbols": "Ta N N N Ta Ta Ta N N N Ta Ta N N N Ta Ta Ta N N N Ta Ta N N N Ta Ta Ta N N N Ta Ta N N N Ta Ta Ta N N N Ta Ta N N N Ta Ta Ta N N N Ta Ta N N N Ta Ta Ta N N N Ta Cu Cu Cu Al Cu Cu Cu Al Cu Cu Cu Al Cu Cu Cu Al Cu Cu Cu Al Cu Cu Cu Al Cu Cu Cu Al Cu Cu Cu Al Cu Cu Cu Al Cu Cu Cu Al Cu Cu Cu Al Cu Cu Cu Al", "substrate_atoms": 66, "positions_from_the_learned_potential_A": [[2.59, 1.49, 6.6], [4.26, 1.5, 7.51], [1.75, 2.93, 7.5], [1.76, 0.04, 7.51], [3.46, 3.04, 8.86], [3.49, 8.92, 8.86], [0.81, 1.48, 8.86], [1.75, 0.01, 10.18], [4.29, 1.5, 10.18], [1.73, 2.96, 10.18], [5.17, 2.98, 11.43], [2.59, 1.49, 11.45], [0.83, 4.48, 12.72], [3.47, 2.96, 12.72], [0.88, 1.53, 12.72], [4.34, 1.45, 14.06], [1.68, 0.0, 14.06], [1.75, 3.03, 14.06], [3.47, 2.96, 15.4], [0.88, 1.53, 15.4], [0.83, 4.48, 15.4], [2.59, 1.49, 16.68], [5.17, 2.99, 16.69], [4.29, 1.51, 17.92], [1.72, 2.96, 17.92], [1.75, 0.01, 17.93], [3.46, 3.04, 19.25], [3.49, 8.93, 19.26], [0.81, 1.48, 19.26], [1.77, 0.06, 20.58], [4.25, 1.5, 20.57], [1.75, 2.92, 20.58], [2.59, 1.5, 21.59], [0.0, 5.97, 6.6], [1.67, 5.99, 7.51], [4.33, 7.41, 7.5], [4.35, 4.52, 7.51], [0.88, 7.52, 8.86], [0.9, 4.44, 8.86], [3.39, 5.96, 8.86], [4.33, 4.49, 10.18], [1.7, 5.98, 10.18], [4.31, 7.44, 10.18], [2.58, 7.47, 11.43], [0.0, 5.97, 11.45], [3.41, 0.0, 12.72], [0.88, 7.44, 12.72], [3.47, 6.01, 12.72], [1.75, 5.93, 14.06], [4.26, 4.48, 14.06], [4.34, 7.51, 14.06], [0.88, 7.44, 15.4], [3.47, 6.01, 15.4], [3.41, 0.0, 15.4], [5.17, 5.97, 16.68], [2.59, 7.47, 16.69], [1.7, 5.99, 17.92], [4.31, 7.44, 17.92], [4.33, 4.49, 17.93], [0.87, 7.52, 19.26], [0.9, 4.45, 19.26], [3.39, 5.96, 19.26], [4.35, 4.54, 20.57], [1.64, 5.98, 20.58], [4.33, 7.4, 20.58], [5.16, 5.97, 21.6], [1.52, 0.94, 34.27], [0.23, 3.18, 34.28], [2.81, 3.18, 34.28], [4.1, 0.93, 34.36], [4.1, 3.92, 32.21], [0.21, 1.68, 32.21], [2.82, 1.67, 32.21], [1.51, 3.91, 32.22], [1.51, 0.93, 30.15], [0.22, 3.17, 30.15], [2.81, 3.17, 30.15], [4.1, 0.94, 30.15], [4.11, 3.92, 28.07], [0.21, 1.68, 28.08], [2.81, 1.68, 28.09], [1.51, 3.9, 28.08], [1.5, 0.92, 26.04], [0.23, 3.17, 25.95], [2.82, 3.19, 26.02], [4.12, 0.92, 26.0], [4.11, 3.95, 23.82], [0.2, 1.67, 23.83], [2.79, 1.69, 24.07], [1.52, 3.91, 23.85], [1.52, 5.42, 34.27], [0.23, 7.66, 34.28], [2.81, 7.66, 34.28], [4.1, 5.41, 34.36], [4.1, 8.41, 32.21], [0.21, 6.16, 32.21], [2.82, 6.16, 32.21], [1.51, 8.39, 32.22], [1.51, 5.41, 30.15], [0.22, 7.65, 30.15], [2.81, 7.65, 30.15], [4.1, 5.42, 30.15], [4.09, 8.4, 28.07], [0.22, 6.16, 28.09], [2.81, 6.16, 28.08], [1.52, 8.39, 28.08], [1.53, 5.4, 26.04], [0.22, 7.67, 26.02], [2.79, 7.65, 25.96], [4.09, 5.42, 26.01], [4.08, 8.39, 23.83], [0.25, 6.17, 24.07], [2.83, 6.14, 23.84], [1.5, 8.41, 23.84]], "relaxed_positions_A": [[2.59, 1.49, 6.6], [4.26, 1.5, 7.51], [1.75, 2.93, 7.5], [1.76, 0.04, 7.51], [3.46, 3.04, 8.86], [3.49, 8.92, 8.86], [0.81, 1.48, 8.86], [1.75, 0.01, 10.18], [4.29, 1.5, 10.18], [1.73, 2.96, 10.18], [5.17, 2.98, 11.43], [2.59, 1.49, 11.45], [0.83, 4.48, 12.72], [3.47, 2.96, 12.72], [0.88, 1.53, 12.72], [4.34, 1.45, 14.06], [1.68, 0.0, 14.06], [1.75, 3.03, 14.06], [3.47, 2.96, 15.4], [0.88, 1.53, 15.4], [0.83, 4.48, 15.4], [2.59, 1.5, 16.71], [5.18, 2.98, 16.65], [4.3, 1.51, 17.88], [1.72, 2.97, 17.88], [1.75, 0.01, 17.88], [3.46, 3.05, 19.22], [3.5, 8.92, 19.23], [0.8, 1.48, 19.23], [1.78, 0.05, 20.53], [4.26, 1.52, 20.52], [1.75, 2.93, 20.53], [2.61, 1.5, 21.55], [0.0, 5.97, 6.6], [1.67, 5.99, 7.51], [4.33, 7.41, 7.5], [4.35, 4.52, 7.51], [0.88, 7.52, 8.86], [0.9, 4.44, 8.86], [3.39, 5.96, 8.86], [4.33, 4.49, 10.18], [1.7, 5.98, 10.18], [4.31, 7.44, 10.18], [2.58, 7.47, 11.43], [0.0, 5.97, 11.45], [3.41, 0.0, 12.72], [0.88, 7.44, 12.72], [3.47, 6.01, 12.72], [1.75, 5.93, 14.06], [4.26, 4.48, 14.06], [4.34, 7.51, 14.06], [0.88, 7.44, 15.4], [3.47, 6.01, 15.4], [3.41, 0.0, 15.4], [5.18, 5.98, 16.71], [2.59, 7.46, 16.65], [1.71, 5.99, 17.88], [4.31, 7.45, 17.88], [4.34, 4.49, 17.88], [0.87, 7.54, 19.23], [0.91, 4.44, 19.23], [3.38, 5.96, 19.23], [4.36, 4.53, 20.53], [1.65, 6.0, 20.53], [4.32, 7.41, 20.53], [5.16, 5.98, 21.56], [1.51, 0.95, 34.25], [0.22, 3.19, 34.26], [2.81, 3.19, 34.25], [4.1, 0.95, 34.34], [4.1, 3.94, 32.18], [0.21, 1.69, 32.19], [2.81, 1.69, 32.19], [1.51, 3.92, 32.2], [1.51, 0.95, 30.13], [0.22, 3.18, 30.13], [2.8, 3.18, 30.12], [4.1, 0.95, 30.13], [4.11, 3.9, 28.05], [0.21, 1.68, 28.05], [2.82, 1.68, 28.06], [1.51, 3.91, 28.06], [1.5, 0.94, 26.02], [0.24, 3.18, 25.93], [2.81, 3.19, 25.99], [4.12, 0.93, 25.98], [4.11, 3.91, 23.82], [0.19, 1.65, 23.82], [2.78, 1.66, 24.03], [1.53, 3.89, 23.81], [1.51, 5.43, 34.25], [0.22, 7.67, 34.26], [2.81, 7.67, 34.25], [4.1, 5.43, 34.34], [4.1, 8.42, 32.18], [0.21, 6.17, 32.19], [2.81, 6.17, 32.19], [1.51, 8.41, 32.2], [1.51, 5.43, 30.13], [0.22, 7.66, 30.13], [2.8, 7.67, 30.12], [4.1, 5.43, 30.13], [4.09, 8.38, 28.05], [0.21, 6.15, 28.06], [2.81, 6.16, 28.05], [1.52, 8.39, 28.06], [1.52, 5.42, 26.01], [0.22, 7.67, 25.99], [2.79, 7.66, 25.94], [4.08, 5.42, 25.98], [4.09, 8.37, 23.82], [0.25, 6.14, 24.02], [2.82, 6.12, 23.82], [1.49, 8.38, 23.82]], "largest_force_eV_per_A": 0.054}, "run_times": ["structure search with the learned potential PET-MAD and D3 (114 atoms): 249 s on 16 vCPUs (AMD EPYC).", "r²SCAN+rVV10 relaxation of a slab in our DFT code, 2 runs (48 to 114 atoms): 85 to 331 s each on 16 vCPUs (AMD EPYC, Intel Xeon).", "r²SCAN+rVV10 single point of a slab in our DFT code, 2 runs (48 to 114 atoms): 54 to 209 s each on 16 vCPUs (AMD EPYC).", "r²SCAN+rVV10 relaxation of a slab in our DFT code (66 atoms): 133 s on 16 vCPUs (AMD EPYC).", "r²SCAN+rVV10 single point of a slab in our DFT code (66 atoms): 175 s on 16 vCPUs (AMD EPYC)."]}